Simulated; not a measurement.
{"material": "amorphous SiO₂/largely crystalline HfO₂ with an oxide layer of Sm, at 10.9×10¹⁴ cations/cm²", "family": "thinner and thicker dipole layers between amorphous silica and largely crystalline hafnia", "design": {"dopant": "Sm", "codopant": null, "share": 50, "cations": 12}, "added_cations_1e14_per_cm2": {"Sm": 10.88}, "method": "Learned potentials made this structure. NEP89 quenched the two films, and PET-MAD relaxed them, and then, with every mass set to 25 u, melted the middle of the stack at 5000 K, held it at 3200 K for 4.5 ps, cooled it to 1400 K in 9 ps and then to 100 K, and relaxed it. r²SCAN in our DFT code at 500 eV (PAW, Γ point, dipole correction) then relaxed it for up to 12 steps, towards 0.12 eV/Å. Atoms tagged 0 stayed where the potentials put them, and those tagged 2 moved as one body. The undoped stacks' and crystalline oxides' values were calculated beforehand in our DFT code, with the same PAW files. A threshold shift is the vacuum step of a blank, which is the same stack with a layer of HfO₂, less this stack's. The learned potential is poor for open 4f shells, so it melted Y in place of Sm, and only the DFT relaxation tells the two apart. There Sm is trivalent, with its 4f electrons held in the core, so their levels are left out of the gap. The blank's layer has as many cations as this one. What HSE06 adds to the blank is taken from a blank with eight. No cell was tested for whether bonds still join the silica to the hafnia.", "check_against_measurements": "At this dose the method failed its check. With La, Al and Y, mean shifts from the blank were 0.37 V off, where predicting no shift gives 0.29, though the three came out in the measured order. From the stack with no layer, which wasn't the check's zero, they were 0.20 V off. The measured values were interpolated or scaled from other doses, and the other elements and quantities are unchecked at this one. No measured shift was compared for Sm.", "limits": "There is no silicon channel, gate metal or fixed charge, and the layer was put at the interface by hand. The potentials have no explicit long-range electrostatics. PET-MAD's energies favour large dipoles more than r²SCAN's do, so it probably exaggerates differences between layers. The slab's free faces can set its gap. The melt's height is fixed by an assumed volume for each oxide, which the added thickness mostly repeats.", "note": "This is one small glass. Its step scatters from glass to glass by 0.6 to 1.2 V, depending on the layer, so only the mean of many is a prediction. A state's shares are as our DFT code divides it among the atoms, and another division would give other shares.", "caution": "Some of these results are doubtful; see the notes after them.", "zero_of_the_shifts": "The blank only adds HfO₂ to HfO₂, which should shift nothing, yet its vacuum step lies 0.41 ± 0.05 V from that of the stack with no layer, for an unknown cause. So the zero of these shifts is unsure by about that much, and those from the blank were mostly more negative than the measured ones.", "threshold_shift_of_all_cells_V": {"mean": -0.687, "standard_error": 0.083, "cells": 125, "mean_from_the_stack_with_no_layer": -0.275}, "r2SCAN": {"vacuum_step_hafnia_less_silica_eV": -1.908, "slab_gap_eV": 3.985, "highest_filled_state_shares": {"O": 0.95, "Si": 0.0, "Hf": 0.02, "Sm": 0.03}, "lowest_empty_state_shares": {"O": 0.39, "Si": 0.0, "Hf": 0.6, "Sm": 0.01}, "threshold_shift_V": -0.039, "largest_force_left_eV_per_angstrom": 0.097, "dopants": {"Sm": {"effective_coordination_number": 5.8, "oxygen_bond_angstrom": 2.347, "share_of_its_oxygens_on_Si": 0.38, "share_of_its_oxygens_on_Hf": 0.62}}, "Si_O_Si_bridges": 40, "oxygens_on_one_Si": 16, "O_O_bonds": 0}, "structure_from_the_learned_potentials": {"cell_angstrom": [10.5, 10.5, 31.0], "elements": "O O O O O Si O Si O O O O Si O Si O Si O Si O O O O Si O Si Si Si O Si O O O Si O Si Si O Si Si O O Si O O Si O Si O O O O O O O Si Si O O O O Si O O O O O O Si O O Si O O O O Hf O Hf Hf Hf Hf O O O O O O O Hf O O O O O O Hf O Hf Hf O O O O O O Hf O O O O Hf O Hf O O O Hf O Hf O O O O Hf O O O O O Hf Hf Hf O O Hf Hf O O Hf O Hf Hf Hf O O Sm O Sm Sm O O O Sm Sm Sm O O Sm O O O O O O Sm Sm Sm Sm O O O Sm O", "tags": "111010001010100110011111111010010001111111010010001100111010000001000010112111222221212221211121221211112122112121212222221122122212111112112112111111111111111111111111111111", "positions_angstrom": [[3.311, 2.186, 10.062], [2.508, 7.75, 10.1], [3.2, 1.458, 14.777], [7.817, 4.798, 8.173], [9.384, 0.993, 9.373], [1.522, 1.25, 6.422], [5.402, 3.393, 7.916], [4.64, 0.647, 6.553], [3.013, 7.643, 15.557], [2.52, 8.545, 5.602], [4.25, 4.694, 9.965], [1.077, 5.396, 6.903], [4.216, 0.852, 9.607], [9.558, 6.74, 8.134], [8.636, 4.002, 7.017], [8.269, 9.327, 10.504], [2.567, 7.907, 11.736], [3.071, 0.876, 6.308], [10.462, 2.067, 8.775], [4.058, 7.525, 12.273], [10.237, 10.496, 11.723], [7.675, 6.883, 9.946], [4.44, 10.377, 19.49], [9.928, 4.444, 14.965], [8.357, 0.502, 14.74], [1.207, 0.095, 12.462], [5.33, 10.392, 18.056], [1.106, 8.886, 6.319], [7.123, 2.984, 15.944], [4.436, 5.568, 5.921], [0.708, 10.421, 5.859], [0.669, 2.721, 10.04], [4.964, 9.688, 5.92], [10.241, 6.297, 6.715], [1.336, 2.779, 5.816], [6.32, 1.689, 11.738], [5.518, 6.984, 12.678], [7.846, 1.164, 11.543], [5.098, 4.341, 11.292], [8.934, 0.265, 10.747], [1.454, 7.037, 12.441], [9.547, 5.135, 10.217], [2.011, 4.146, 6.449], [1.852, 1.567, 12.173], [1.316, 8.785, 7.946], [4.153, 4.334, 8.401], [1.867, 4.022, 11.814], [5.995, 3.208, 6.392], [0.04, 7.7, 5.937], [4.352, 5.691, 7.542], [2.312, 9.498, 12.04], [6.237, 3.194, 11.062], [7.597, 3.036, 6.286], [9.241, 5.176, 6.047], [3.09, 10.194, 9.517], [1.988, 2.674, 10.946], [7.952, 7.883, 11.203], [9.753, 3.099, 7.758], [9.13, 7.516, 12.268], [5.626, 4.54, 5.527], [3.855, 8.33, 7.841], [4.02, 8.399, 6.211], [4.667, 7.1, 5.475], [5.421, 1.825, 5.788], [1.115, 1.322, 7.967], [5.314, 0.752, 10.818], [2.792, 3.655, 7.802], [5.012, 0.698, 8.137], [2.661, 8.774, 8.863], [3.067, 4.83, 5.407], [4.352, 3.949, 12.659], [8.626, 5.834, 9.102], [6.26, 9.044, 18.062], [5.688, 0.342, 21.935], [2.242, 1.998, 25.592], [6.395, 6.073, 17.284], [4.174, 9.41, 21.408], [7.673, 2.948, 20.129], [7.492, 8.396, 25.165], [2.24, 5.809, 24.07], [0.492, 8.397, 25.168], [0.492, 3.145, 25.167], [7.492, 6.922, 23.777], [9.314, 0.334, 21.931], [0.491, 9.647, 23.583], [3.805, 2.249, 20.552], [0.492, 1.674, 23.777], [5.743, 7.251, 25.591], [0.492, 4.397, 23.584], [7.303, 4.469, 21.442], [9.24, 9.69, 25.538], [3.487, 7.814, 20.562], [5.935, 2.974, 21.99], [9.05, 5.527, 21.89], [9.241, 1.998, 25.591], [8.987, 8.321, 21.322], [3.992, 8.395, 25.168], [7.491, 1.673, 23.777], [0.146, 9.327, 17.796], [5.741, 5.809, 24.069], [5.436, 4.244, 19.746], [2.271, 10.349, 21.626], [3.846, 6.386, 18.397], [8.755, 4.546, 13.863], [2.241, 7.249, 25.593], [7.636, 5.765, 19.724], [5.741, 0.56, 24.066], [9.242, 7.249, 25.592], [1.781, 0.006, 17.513], [2.704, 5.216, 20.988], [3.99, 4.395, 23.586], [2.184, 6.582, 19.524], [7.491, 9.646, 23.581], [4.176, 4.02, 21.433], [3.99, 9.645, 23.584], [9.009, 3.108, 17.906], [2.239, 9.69, 25.541], [2.241, 0.56, 24.068], [0.492, 6.924, 23.778], [9.242, 0.561, 24.066], [5.742, 2.0, 25.592], [5.741, 4.441, 25.543], [1.985, 4.903, 16.937], [1.304, 7.68, 18.036], [7.492, 3.145, 25.168], [3.992, 1.673, 23.778], [0.797, 7.582, 20.776], [3.991, 6.922, 23.781], [7.489, 4.396, 23.584], [2.239, 4.44, 25.544], [7.502, 9.631, 21.505], [9.242, 5.81, 24.068], [9.456, 6.641, 20.24], [0.867, 2.544, 19.05], [5.881, 1.482, 18.132], [8.768, 1.767, 16.109], [5.873, 1.757, 20.362], [9.241, 4.439, 25.54], [9.091, 7.911, 18.481], [7.533, 7.737, 17.229], [5.742, 9.691, 25.54], [0.334, 9.397, 21.509], [0.4, 4.062, 17.822], [3.992, 3.145, 25.168], [9.24, 0.407, 17.542], [0.216, 8.773, 15.864], [2.512, 9.93, 15.555], [5.616, 6.413, 14.203], [5.442, 6.66, 19.799], [9.285, 1.51, 19.499], [5.978, 8.386, 21.128], [0.285, 5.42, 19.265], [4.58, 3.94, 15.34], [4.295, 6.024, 16.257], [2.657, 3.391, 13.92], [7.023, 4.025, 18.091], [9.756, 5.317, 16.351], [6.611, 8.073, 12.157], [2.286, 0.992, 19.452], [8.023, 8.127, 15.476], [5.666, 5.631, 21.907], [0.862, 10.352, 14.001], [0.324, 10.302, 19.728], [10.324, 2.935, 15.532], [4.543, 10.388, 16.642], [5.198, 1.712, 15.454], [9.311, 9.211, 14.113], [10.468, 5.565, 12.074], [1.115, 6.748, 15.952], [0.812, 4.99, 14.265], [6.029, 1.904, 13.329], [7.392, 0.362, 19.992], [6.414, 4.281, 13.969], [5.971, 5.628, 11.817]]}, "structure_after_r2SCAN": {"cell_angstrom": [10.5, 10.5, 31.0], "elements": "O O O O O Si O Si O O O O Si O Si O Si O Si O O O O Si O Si Si Si O Si O O O Si O Si Si O Si Si O O Si O O Si O Si O O O O O O O Si Si O O O O Si O O O O O O Si O O Si O O O O Hf O Hf Hf Hf Hf O O O O O O O Hf O O O O O O Hf O Hf Hf O O O O O O Hf O O O O Hf O Hf O O O Hf O Hf O O O O Hf O O O O O Hf Hf Hf O O Hf Hf O O Hf O Hf Hf Hf O O Sm O Sm Sm O O O Sm Sm Sm O O Sm O O O O O O Sm Sm Sm Sm O O O Sm O", "tags": "111010001010100110011111111010010001111111010010001100111010000001000010112111222221212221211121221211112122112121212222221122122212111112112112111111111111111111111111111111", "positions_angstrom": [[3.355, 2.153, 10.01], [2.45, 7.813, 10.18], [3.594, 1.123, 14.543], [7.817, 4.798, 8.173], [9.416, 0.912, 9.225], [1.522, 1.25, 6.422], [5.402, 3.393, 7.916], [4.64, 0.647, 6.553], [3.313, 7.324, 15.239], [2.52, 8.545, 5.602], [4.215, 4.686, 9.952], [1.077, 5.396, 6.903], [4.236, 0.822, 9.578], [9.558, 6.74, 8.134], [8.636, 4.002, 7.017], [8.293, 9.304, 10.44], [2.63, 7.942, 11.82], [3.071, 0.876, 6.308], [10.462, 2.067, 8.775], [4.157, 7.556, 12.241], [10.357, 10.43, 11.544], [7.64, 6.878, 9.872], [4.889, 9.989, 19.241], [10.107, 4.096, 14.682], [8.09, 0.082, 14.745], [1.207, 0.144, 12.457], [5.725, 9.96, 17.787], [1.106, 8.886, 6.319], [7.608, 2.658, 15.62], [4.436, 5.568, 5.921], [0.708, 10.421, 5.859], [0.658, 2.662, 10.078], [4.964, 9.688, 5.92], [10.241, 6.297, 6.715], [1.336, 2.779, 5.816], [6.444, 1.673, 11.504], [5.612, 6.922, 12.593], [7.986, 1.202, 11.348], [5.142, 4.317, 11.212], [9.023, 0.214, 10.613], [1.552, 7.094, 12.642], [9.515, 5.034, 10.141], [2.011, 4.146, 6.449], [1.901, 1.576, 12.137], [1.316, 8.785, 7.946], [4.153, 4.334, 8.401], [2.062, 4.04, 11.662], [5.995, 3.208, 6.392], [0.04, 7.7, 5.937], [4.352, 5.691, 7.542], [2.384, 9.519, 12.257], [6.287, 3.19, 10.88], [7.597, 3.036, 6.286], [9.241, 5.176, 6.047], [3.097, 10.175, 9.548], [2.053, 2.66, 10.89], [7.992, 7.851, 11.107], [9.753, 3.099, 7.758], [9.236, 7.43, 12.05], [5.626, 4.54, 5.527], [3.855, 8.33, 7.841], [4.02, 8.399, 6.211], [4.667, 7.1, 5.475], [5.421, 1.825, 5.788], [1.115, 1.322, 7.967], [5.395, 0.695, 10.717], [2.792, 3.655, 7.802], [5.012, 0.698, 8.137], [2.661, 8.774, 8.863], [3.067, 4.83, 5.407], [4.497, 3.886, 12.607], [8.626, 5.834, 9.102], [6.634, 8.597, 17.818], [6.065, -0.069, 21.657], [2.621, 1.53, 25.293], [6.695, 5.738, 17.108], [4.541, 9.011, 21.141], [8.025, 2.522, 19.832], [7.871, 7.928, 24.866], [2.619, 5.342, 23.771], [0.87, 7.929, 24.869], [0.871, 2.678, 24.868], [7.871, 6.455, 23.478], [9.68, -0.123, 21.636], [0.87, 9.18, 23.284], [4.195, 1.858, 20.272], [0.871, 1.206, 23.479], [6.122, 6.783, 25.292], [0.871, 3.929, 23.286], [7.672, 4.03, 21.147], [9.618, 9.222, 25.24], [3.816, 7.509, 20.167], [6.3, 2.549, 21.712], [9.44, 5.064, 21.595], [9.619, 1.53, 25.292], [9.329, 7.882, 20.966], [4.371, 7.928, 24.87], [7.869, 1.205, 23.478], [0.535, 8.881, 17.511], [6.12, 5.341, 23.77], [5.8, 3.823, 19.492], [2.625, 9.944, 21.403], [4.083, 5.736, 18.216], [8.991, 4.324, 13.55], [2.62, 6.781, 25.295], [8.041, 5.31, 19.433], [6.119, 0.092, 23.768], [9.62, 6.781, 25.294], [2.119, -0.426, 17.194], [3.067, 4.885, 20.876], [4.368, 3.928, 23.287], [2.505, 6.17, 19.316], [7.87, 9.179, 23.283], [4.544, 3.617, 21.152], [4.368, 9.178, 23.285], [9.418, 2.618, 17.554], [2.618, 9.223, 25.243], [2.62, 0.093, 23.769], [0.871, 6.456, 23.48], [9.62, 0.093, 23.767], [6.12, 1.532, 25.293], [6.12, 3.973, 25.245], [2.294, 4.317, 16.301], [1.677, 7.224, 17.731], [7.87, 2.677, 24.869], [4.37, 1.206, 23.48], [1.137, 7.125, 20.564], [4.37, 6.454, 23.482], [7.868, 3.928, 23.286], [2.617, 3.972, 25.246], [7.858, 9.186, 21.212], [9.62, 5.342, 23.77], [9.827, 6.182, 19.945], [1.284, 2.174, 18.649], [6.298, 1.048, 17.813], [9.147, 1.333, 15.82], [6.24, 1.337, 20.084], [9.62, 3.971, 25.242], [9.482, 7.451, 18.193], [7.916, 7.3, 16.981], [6.121, 9.223, 25.242], [0.698, 8.951, 21.226], [0.756, 3.664, 17.438], [4.37, 2.677, 24.87], [9.624, -0.056, 17.234], [0.506, 8.489, 15.541], [2.803, 9.602, 15.154], [5.793, 6.273, 14.062], [5.816, 6.272, 19.479], [9.682, 1.074, 19.238], [6.301, 7.96, 20.959], [0.693, 4.987, 18.925], [5.039, 3.556, 15.278], [4.558, 5.659, 16.046], [2.896, 3.144, 14.019], [7.355, 3.593, 17.739], [9.952, 4.88, 16.124], [6.722, 8.04, 12.147], [2.687, 0.569, 19.126], [8.409, 7.517, 15.203], [6.053, 5.2, 21.623], [0.722, 10.506, 13.972], [0.73, 9.815, 19.436], [10.581, 2.57, 15.093], [4.872, 9.916, 16.425], [5.748, 1.217, 15.197], [9.382, 8.942, 13.882], [10.668, 5.439, 11.907], [1.362, 6.44, 15.444], [0.954, 4.696, 13.989], [6.234, 1.828, 13.083], [7.739, -0.092, 19.701], [6.69, 4.077, 13.758], [6.0, 5.64, 11.627]]}, "notes_on_the_results": {"known_limit": "Where our DFT code holds a lanthanide's 4f shell in the core, it uses pslibrary's PAW files with an added f projector. That projector was set by agreement with VASP, so a repeat in VASP isn't wholly independent. "}, "run_times": ["melt and quench of 2 cells with the learned potential PET-MAD, 64 runs (174 atoms): 2,109 to 6,602 s each on 4 vCPUs (AMD EPYC, Intel Xeon).", "r²SCAN relaxation in our DFT code, 126 runs (174 atoms): 210 to 1,578 s each on 16 vCPUs (AMD EPYC, Intel Xeon).", "HSE06 single point in our DFT code, 4 runs (174 atoms): 785 to 1,140 s each on 16 vCPUs (AMD EPYC, Intel Xeon)."]}